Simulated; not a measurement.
{"formula": "V2O3", "space_group": "C2/c", "property": "altermagnetism and spin splitting", "method": {"name": "r²SCAN+U (U = 1 eV on V)", "program": "dft", "known_error": "Its classing of a given order agreed with a second analysis for all 137 antiferromagnets in our tests, so it is as sure as the calculated order and structure."}, "notes": ["These values belong to the calculated collinear order, which may well not be the real one, and another order would have others.", "The remaining notes are on the crystal's structure and ground state.", "In our tests on oxides, the gap in r²SCAN with a U missed measured ones by 0.5 eV on average, and was about as often too wide as too narrow.", "r²SCAN+U can choose the wrong magnetic order, or give one to a crystal that really has none."], "caution": "The crystal's structure or ground state is in some doubt; see the notes after the results.", "structure": {"cell": {"a": 8.631, "b": 5.074, "c": 5.545, "beta": 123.34}, "sites": [["V", "8f", 0.0955, 0.2469, 0.0482], ["O", "4e", 0, 0.0696, 0.25], ["O", "8f", 0.1527, 0.4, 0.7579]], "relaxed_in": "r²SCAN+U (U = 1 eV on V)", "starting_structure": "a measured one from the Crystallography Open Database"}, "values": {"is_altermagnet": false, "largest_spin_moment_within_a_sphere_μB": 1.46, "best_other_order_less_best_altermagnet_meV_per_magnetic_atom": -16}, "measured": ["Measured: ordered moment 1.2 μB (for V, neutron diffraction).", "Measured: ordered moment 1.2 μB (monoclinic, for V, antiferromagnetic phase).", "Measured: ordered moment 1.2 μB (monoclinic, for V, neutron diffraction)."], "ground_state": {"method": "r²SCAN+U", "program": "dft", "energy_above_hull_meV_per_atom": 0, "magnetic_order": "antiferromagnetic", "kind_of_order_is_decided_in_this_method": false}, "notes_on_the_results": {"notes": ["In the calculated order, spins are parallel out to 2.77 Å, and opposed in all of the V–V pairs at 2.88 Å and in all at 2.94 Å. The real crystal's pattern can be another.", "It isn't an altermagnet, since a translation takes one spin's atoms to the other's, which makes the two spins' bands the same at every k-point. Of the orders that were searched, the best altermagnet lies 16 meV per V higher. That compares the best order of each sort on the structure and k-points of the search's rougher runs, and so leaves out what each gains by relaxing.", "The remaining notes are on the crystal's structure and ground state.", "The magnetic order is undecided, since the states that were compared may fill their orbitals differently.", "Against the structure on which the magnetic orders were first compared, the lowest one's relaxation strains the crystal by up to 2.5% and shifts atoms by up to 0.07 Å."]}}